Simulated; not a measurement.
{"formula": "Zr3Rh2Ir", "space_group": "Cmmm", "property": "optical response and colour of a metal", "method": {"name": "r²SCAN", "program": "dft", "known_error": "In our tests on 21 metals, its reflectance near 633 nm missed the measured one by 4 percentage points in the median, but by 19 to 28 in copper, TiN and AuAl₂, and in an earlier test by 38 in VN."}, "notes": ["The spectrum is that of independent particles, without local fields or spin–orbit coupling. The free electrons' damping isn't calculated, but taken as 0.1 eV. The transitions between bands are smeared by 0.1 eV, and their lifetimes, which would smooth peaks and dips, are left out.", "A reflectance is a flat surface's at normal incidence, and the colour is that of its mirror reflection in daylight. They and ε are means over polarisations. The film is free-standing and has that mean ε, and the sunlight is AM1.5G. The sphere is far smaller than the wavelength, and a value for a range is a mean over photon energy. The dip is the lowest clear local minimum from 390 to 750 nm, and its place is only rough.", "The lowest plasmon is taken as the first energy at which ε₁ rises through zero with an ε₂ under 2, or under 5 if that zero is sharp. The strongest peak of energy loss can lie far higher. Over 8 eV ε₁ often grazes zero, so the plasmon can be many eV wide, and another zero could have counted. Its energy hasn't been tested against measurement."], "structure": {"cell": {"a": 4.613, "b": 13.868, "c": 3.325}, "sites": [["Zr", "2a", 0, 0, 0], ["Zr", "4i", 0, 0.3344, 0], ["Rh", "4j", 0, 0.1696, 0.5], ["Ir", "2c", 0.5, 0, 0.5]], "relaxed_in": "r²SCAN", "starting_structure": "a calculated one from the Alexandria database"}, "values": {"unscreened_plasma_energy_of_free_electrons_eV": 6.15, "least_unscreened_plasma_energy_over_polarisations_eV": 5.48, "polarisation_of_plasmon_and_onset": "along c", "lowest_plasmon_eV": 11.49, "interband_onset_eV": null, "reflectance_percent": {"450 nm": 35, "550 nm": 37, "633 nm": 55, "650 nm": 56}, "permittivity_at_633_nm": {"ε1": -4.7, "ε2": 10}, "dip_in_reflectance": {"wavelength_nm": 490, "reflectance_percent": 33}, "interband_ε2": {"0.5 eV": 70, "0.75 eV": 33, "1 eV": 24, "1.25 eV": 18, "1.5 eV": 12, "2 eV": 9.0, "3 eV": 12, "5 eV": 12}, "plasmonic_quality_−ε1/ε2_at_633_nm": 0.47, "colour_CIELAB": {"L*": 69, "a*": 13, "b*": 6, "C*": 14}, "sunlight_absorbed_by_an_opaque_piece_percent": 38, "daylight_through_a_10_nm_film_percent": 45, "width_of_hyperbolic_range_eV": 0.0, "absorption_of_a_small_sphere_in_water_um2_per_um3": {"400 to 700 nm": 18, "700 to 1350 nm": 5.7}, "mean_interband_ε2_from_800_to_2500_nm": 27}, "ground_state": {"method": "r²SCAN", "program": "dft", "energy_above_hull_meV_per_atom": 95, "magnetic_order": "none"}, "notes_on_the_results": {"notes": ["The free electrons' plasma energy is 6.15 eV (6.1 along a, 5.5 along b and 6.8 along c). The plasmon is given for light polarised along c, where the crystal conducts best. That polarisation's ε₁ first rises through zero at 2.24 eV, but with an ε₂ of 7.1 that is too damped to count as a plasmon. The lowest zero that is sharp, or has little loss, is the plasmon at 11.49 eV.", "Up to 8 eV, the mean ε₂ of the transitions between bands has a local peak of 22 at 4.0 eV. For light polarised along c, the ε₂ of the transitions between bands is already over 1 at 0.3 eV, the lowest energy that is looked at, so no onset is given. A clear window, in which it stays under 1 just above the plasmon, is looked for only where the plasmon lies under 5 eV.", "At 633 nm, depending on the polarisation, it reflects 53% along a, 54% along b and 57% along c, a contrast of 5 points by the unrounded values.", "Between 0.5 and 5 eV, a small sphere of it in water absorbs with its most prominent peak at 2.12 eV, where its cross-section for each volume is 26 μm² per μm³ and ε is −2.3 + 7.5i for the polarisation that absorbs most. By 5 eV that cross-section has risen further, to 45. The sphere's plasmon needs ε₁ near −3.5 and a small ε₂.", "From 4.05 eV to 4.12 eV, ε₁ is negative for one polarisation and positive for another. But to count as hyperbolic it has to be larger in size than ε₂ in both, and no such range is 0.05 eV wide. Within that stretch it comes nearest at 4.08 eV, where ε is 0.01 + 21i along a, −0.50 + 21i along b and 0.63 + 22i along c."]}, "run_times": {"this_property": ["r²SCAN single point with independent-particle optics (6 atoms, 560 k-points, 140-point k-mesh for the optics, 109 bands, k·p interpolation between the k-points): 58 s on 4 vCPUs (AMD EPYC)."]}}